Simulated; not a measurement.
{"property": "energy of a planar fault", "host": "GaP", "host_structure": "wurtzite", "fault": "I1 stacking fault on (0 0 0 1)", "series": ["The I1 stacking fault on (0 0 0 1) in wurtzite crystals", "Planar faults in wurtzite GaP"], "definition": "The energy is the excess over the perfect crystal, for each unit of the fault's area. A negative energy means that the faulted crystal lies below the perfect one.", "method": "r²SCAN, with plane waves and PAW, in a periodic cell of 30 atoms with no vacuum, and one fault in its 48 Å. The stacking defines the structure, so none was searched for. The atoms and the cell relaxed along the normal, keeping the threefold symmetry. The plane waves faded out smoothly about a cutoff of 360 eV, with Gaussian smearing of 0.01 eV, and energies are taken to zero width. It was relaxed on 7×7×1 (generalised) k-points, and its energy is on 12×12×1. The DFT code's search for lower electronic states ran on each final structure, and included magnetic ones. HSE06, PBEsol and LDA repeated it as single points on r²SCAN's structures, at 300, 300 and 300 eV. The structures were scaled by 0.997 for PBEsol and 0.989 for LDA, which brings the pure host to that functional's own volume. HSE06 took the coarser mesh, and its energies add r²SCAN's change from that to the finer one. TASK gave band edges alone. There is no spin–orbit coupling, and no vibration or temperature. Neighbours are listed out to 2.88 Å, or to 1.22 times the nearest one's distance if that is more.", "known_errors": "Against measured intrinsic, I2 and single Shockley faults in 20 semiconductors, the median error was 10% (6 mJ/m²) in r²SCAN, 11% in HSE06, 18% in PBEsol and 29% in LDA. r²SCAN missed by a factor of 1.7 to 4.6 in ZnO, where it was low, and in GaN, InN, BeO, ZnS and ZnSe, where it was high. Other stackings' energies weren't checked. Cells half as long again moved 14 faults' energies by 1.2 mJ/m² (0.5%) on average, and at most by 9 (2.5%).", "fault_energy_mJ_per_m2": {"r2SCAN": -27.4, "HSE06": -23.2, "PBEsol": -24.4, "LDA": -26.7}, "agreement": "The methods agree on the sign. They span 4.2, or 17% of their mean size.", "band_edges": {"about": "These are one-electron levels of the repeated cell, with no exciton. Each shift is from the perfect crystal's edge, aligned by the atoms' potentials midway between faults, and a narrowing over the gap means that the bands overlap. r²SCAN looked for the edges at the crystal's valleys and along lines of the plane's zone, and the other functionals took its best k-points, which are in the cell's first two reciprocal vectors. A share is a level's within 6 Å of a fault's middle, where 27% of the atoms lie. A level that the fault binds weakly or repels depends on the faults' spacing, and on the field that their steps of potential leave between them. A shift away from the gap comes from the repetition, and a lone fault has none. Against 12 measured falls of an exciton's energy at stacking faults, HSE06's narrowing had a median error of 23% (0.03 eV). It was within 15% for six of seven faults in 4H-SiC and 78% too large for the (4,1) fault, and 31 to 52% too small in GaN, ZnO and GaAs. Other boundaries' levels weren't checked. Cells half as long again moved five narrowings by 0.02 eV (14%) on average, and more than doubled 3C-SiC's, which is polar.", "HSE06": {"perfect_gap_eV": 2.179, "narrowing_eV": -0.015, "last_filled_level": {"shift_eV": -0.005, "share_near_a_fault": 0.18, "k_in_the_plane": [0.0, 0.0]}, "first_empty_level": {"shift_eV": 0.01, "share_near_a_fault": 0.1, "k_in_the_plane": [0.0, 0.0]}}, "r2SCAN": {"perfect_gap_eV": 1.741, "narrowing_eV": -0.014, "last_filled_level": {"shift_eV": -0.005, "share_near_a_fault": 0.19, "k_in_the_plane": [0.0, 0.0]}, "first_empty_level": {"shift_eV": 0.009, "share_near_a_fault": 0.11, "k_in_the_plane": [0.0, 0.0]}}, "TASK": {"perfect_gap_eV": 2.332, "narrowing_eV": -0.014, "last_filled_level": {"shift_eV": -0.005, "share_near_a_fault": 0.2, "k_in_the_plane": [0.0, 0.0]}, "first_empty_level": {"shift_eV": 0.01, "share_near_a_fault": 0.1, "k_in_the_plane": [0.0, 0.0]}}, "agreement_on_the_narrowing": "The methods agree on the sign. They span 0.001, or 7% of their mean size."}, "rise_in_an_electron's_potential_energy_across_the_fault_towards_the_cation_face_eV": {"r2SCAN": 0.003, "HSE06": -0.001, "PBEsol": 0.004, "LDA": 0.007}, "at_the_fault_r2SCAN": {"energy_for_each_cell_of_the_plane_meV": -21.9, "area_of_that_cell_ang2": 12.79, "on_the_coarser_mesh_mJ_per_m2": -27.4, "expansion_along_the_normal_ang": -0.017, "before_relaxing_mJ_per_m2": -26.4, "layers_by_cubic_or_hexagonal_stacking": "hhhhhhhchhhhhhh", "nearest_inequivalent_atoms": [{"element": "P", "height_ang": -5.14, "stacking": "hexagonal", "neighbours_ang": "3 Ga at 2.358, 1 Ga at 2.369", "bader_charge_e": -0.93}, {"element": "Ga", "height_ang": -4.34, "stacking": "hexagonal", "neighbours_ang": "3 P at 2.358, 1 P at 2.370", "bader_charge_e": 0.93}, {"element": "P", "height_ang": -1.97, "stacking": "hexagonal", "neighbours_ang": "3 Ga at 2.356, 1 Ga at 2.370", "bader_charge_e": -0.93}, {"element": "Ga", "height_ang": -1.18, "stacking": "cubic", "neighbours_ang": "4 P at 2.357", "bader_charge_e": 0.93}, {"element": "P", "height_ang": 1.18, "stacking": "cubic", "neighbours_ang": "4 Ga at 2.357", "bader_charge_e": -0.92}, {"element": "Ga", "height_ang": 1.97, "stacking": "hexagonal", "neighbours_ang": "3 P at 2.357, 1 P at 2.370", "bader_charge_e": 0.92}, {"element": "P", "height_ang": 4.34, "stacking": "hexagonal", "neighbours_ang": "3 Ga at 2.358, 1 Ga at 2.370", "bader_charge_e": -0.93}, {"element": "Ga", "height_ang": 5.14, "stacking": "hexagonal", "neighbours_ang": "3 P at 2.358, 1 P at 2.369", "bader_charge_e": 0.93}]}, "perfect_crystal_r2SCAN": {"space_group": "P6_3mc (186)", "unstrained_cell_to_which_the_indices_refer": {"a_ang": 3.842, "b_ang": 3.842, "c_ang": 6.338, "alpha": 90.0, "beta": 90.0, "gamma": 120.0}, "bulk_modulus_at_fixed_shape_and_sites_GPa": 88, "unstrained_gap_eV": 1.74, "atoms": [{"element": "P", "neighbours_ang": "3 Ga at 2.358, 1 Ga at 2.369", "bader_charge_e": -0.93}, {"element": "Ga", "neighbours_ang": "3 P at 2.358, 1 P at 2.369", "bader_charge_e": 0.93}]}, "structure_r2SCAN": {"space_group": "R3m (160)", "cell_ang": [[3.842, 0.0, 0.0], [1.921, 3.328, 0.0], [-1.921, 1.109, 47.516]], "atoms_ang": ["Ga 0.000 0.000 0.009", "P 1.921 3.328 2.378", "Ga 1.921 1.109 3.178", "P 1.921 1.109 5.547", "Ga 1.921 3.328 6.347", "P 1.921 3.328 8.716", "Ga 1.921 1.109 9.516", "P 1.921 1.109 11.885", "Ga 1.921 3.328 12.685", "P 1.921 3.328 15.054", "Ga 1.921 1.109 15.854", "P 1.921 1.109 18.222", "Ga 1.921 3.328 19.022", "P 1.921 3.328 21.393", "Ga 1.921 1.109 22.187", "P 1.921 1.109 24.545", "Ga 0.000 2.218 25.341", "P 0.000 2.218 27.712", "Ga 1.921 1.109 28.512", "P 1.921 1.109 30.880", "Ga 0.000 2.218 31.680", "P 0.000 2.218 34.049", "Ga 1.921 1.109 34.849", "P 1.921 1.109 37.218", "Ga 0.000 2.218 38.018", "P 0.000 2.218 40.387", "Ga 1.921 1.109 41.187", "P 1.921 1.109 43.556", "Ga 0.000 2.218 44.356", "P 0.000 2.218 46.725"]}, "run_times": ["r²SCAN relaxation of the perfect crystal, in the DFT code (4 atoms): 10 s on 8 vCPUs (AMD EPYC).", "r²SCAN relaxation of a fault, with single points of it and of the perfect crystal, in the DFT code (30 atoms): 325 s on 16 vCPUs (Intel Xeon).", "HSE06 single points on r²SCAN's structures, in the DFT code (30 atoms): 272 s on 16 vCPUs (AMD EPYC).", "PBEsol search for the perfect crystal's volume, in the DFT code (4 atoms): 21 s on 8 vCPUs (Intel Xeon).", "PBEsol single points on r²SCAN's structures, in the DFT code (30 atoms): 83 s on 16 vCPUs (AMD EPYC 9755).", "LDA search for the perfect crystal's volume, in the DFT code (4 atoms): 18 s on 8 vCPUs (Intel Xeon).", "LDA single points on r²SCAN's structures, in the DFT code (30 atoms): 60 s on 16 vCPUs (Intel Xeon).", "TASK single points on r²SCAN's structures, in the DFT code (30 atoms): 259 s on 16 vCPUs (AMD EPYC 9755)."]}